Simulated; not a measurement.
{"formula": "InTaO4", "space_group": "P2/c", "property": "the elastic constants, and the bulk, shear and Young's moduli, in a hybrid", "method": {"name": "small strains in a hybrid, starting from the crystal as relaxed in r²SCAN0", "program": "dft", "run_in": "r²SCAN0", "as_run": ["The DFT code strained the relaxed crystal in r²SCAN0. Its stresses are corrected for a coarse k-mesh by runs of r²SCAN."], "in_general": "The crystal is strained slightly along each independent direction, in the hybrid that relaxed it and its own magnetic order. Each cell's atoms are relaxed on a coarse k-mesh, and r²SCAN's change of stress on a fine one corrects for that, except in a magnetic or correlated insulator, or where a strain nearly closes r²SCAN's gap. The moduli are Hill's means at 0 K. The DFT code relaxes the crystal and each strained cell's atoms, and gives the stresses. Our own scripts combine them and fit the constants."}, "notes": ["The DFT code strained the relaxed crystal in r²SCAN0. Its stresses are corrected for a coarse k-mesh by runs of r²SCAN."], "values": {"bulk_modulus_in_GPa": 206, "shear_modulus_in_GPa": 83, "Young's_modulus_in_GPa": 220}, "structure": {"cell": {"a": 4.816, "b": 5.756, "c": 5.138, "beta": 91.33}, "sites": [["In", "2e", 0, 0.177, 0.25], ["Ta", "2f", 0.5, 0.6735, 0.25], ["O", "4g", 0.2398, 0.1203, 0.599], ["O", "4g", 0.2858, 0.3966, 0.0637]], "relaxed_in": "r²SCAN0", "starting_structure": "a measured one from the Crystallography Open Database"}, "notes_on_the_results": {"notes": ["Elastic constants in GPa (atoms relaxed under strains of about 1%, x along a and y in the plane of a and b): C₁₁ = 298, C₁₂ = 170, C₁₃ = 171, C₂₂ = 286, C₂₃ = 128, C₃₃ = 340, C₄₄ = 86.0, C₅₅ = 107, C₆₆ = 83.2, C₁₅ = 3.9, C₂₅ = −7.4, C₃₅ = 21.9, C₄₆ = −10.9.", "A polycrystal, by Hill's mean: bulk modulus 206 GPa, shear modulus 83.0 GPa, Young's modulus 220 GPa, Poisson's ratio 0.32.", "Held at the hybrid's lattice and not its own, and with its atoms relaxed, r²SCAN gives a bulk modulus of 203 GPa and a shear modulus of 77.7 GPa."]}, "run_times": {"this_calculation": ["r²SCAN relaxation in a fixed cell for the elastic constants, 9 runs (12 atoms, 150 k-points): from 8 s (5 steps) to 24 s (6 steps) on 16 vCPUs, summing to 2.4 min.", "r²SCAN0 relaxation in a fixed cell for the elastic constants, 8 runs (12 atoms, 24 k-points): from 13 s (4 steps) to 33 s (5 steps) on 16 vCPUs, summing to 3.0 min.", "r²SCAN single point for the elastic constants, 16 runs (12 atoms): from 4 s (24 k-points) to 12 s (150 k-points) on 4 vCPUs, summing to 1.9 min.", "Together these used 94 vCPU-minutes."]}}